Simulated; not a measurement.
{"formula": "SrNi2Ga2", "space_group": "Fddd", "property": "optical response and colour of a metal", "method": {"name": "r²SCAN", "program": "dft", "known_error": "In our tests on 21 metals, its reflectance near 633 nm missed the measured one by 4 percentage points in the median, but by 19 to 28 in copper, TiN and AuAl₂, and in an earlier test by 38 in VN."}, "notes": ["The spectrum is that of independent particles, without local fields or spin–orbit coupling. The free electrons' damping isn't calculated, but taken as 0.1 eV. The transitions between bands are smeared by 0.1 eV, and their lifetimes, which would smooth peaks and dips, are left out.", "A reflectance is a flat surface's at normal incidence, and the colour is that of its mirror reflection in daylight. They and ε are means over polarisations. The film is free-standing and has that mean ε, and the sunlight is AM1.5G. The sphere is far smaller than the wavelength, and a value for a range is a mean over photon energy.", "The lowest plasmon is taken as the first energy at which ε₁ rises through zero with an ε₂ under 2, or under 5 if that zero is sharp. The strongest peak of energy loss can lie far higher. Over 8 eV ε₁ often grazes zero, so the plasmon can be many eV wide, and another zero could have counted. Its energy hasn't been tested against measurement."], "structure": {"origin_choice": 2, "cell": {"a": 5.791, "b": 10.379, "c": 12.413}, "sites": [["Sr", "8a", 0.125, 0.125, 0.125], ["Ni", "16g", 0.125, 0.125, 0.5139], ["Ga", "16f", 0.125, 0.4405, 0.125]], "relaxed_in": "r²SCAN", "starting_structure": "a calculated one from the Alexandria database"}, "values": {"unscreened_plasma_energy_of_free_electrons_eV": 3.38, "least_unscreened_plasma_energy_over_polarisations_eV": 3.02, "polarisation_of_plasmon_and_onset": "along c", "lowest_plasmon_eV": 12.94, "interband_onset_eV": null, "reflectance_percent": {"450 nm": 49, "550 nm": 49, "633 nm": 57, "650 nm": 58}, "permittivity_at_633_nm": {"ε1": -5.8, "ε2": 11}, "interband_ε2": {"0.5 eV": 98, "0.75 eV": 41, "1 eV": 30, "1.25 eV": 26, "1.5 eV": 18, "2 eV": 10, "3 eV": 6.9, "5 eV": 5.2}, "plasmonic_quality_−ε1/ε2_at_633_nm": 0.53, "colour_CIELAB": {"L*": 76, "a*": 5, "b*": 3, "C*": 6}, "sunlight_absorbed_by_an_opaque_piece_percent": 39, "daylight_through_a_10_nm_film_percent": 40, "width_of_hyperbolic_range_eV": 0.0, "absorption_of_a_small_sphere_in_water_um2_per_um3": {"400 to 700 nm": 28, "700 to 1350 nm": 6.2}, "mean_interband_ε2_from_800_to_2500_nm": 37}, "ground_state": {"method": "r²SCAN", "program": "dft", "energy_above_hull_meV_per_atom": 30, "magnetic_order": "none"}, "notes_on_the_results": {"notes": ["The free electrons' plasma energy is 3.38 eV (3.0 along a, 3.3 along b and 3.8 along c). The plasmon is given for light polarised along c, where the crystal conducts best. That polarisation's ε₁ first rises through zero at 3.84 eV, but with an ε₂ of 5.6 that is too damped to count as a plasmon. The lowest zero that is sharp, or has little loss, is the plasmon at 12.94 eV.", "For light polarised along c, the ε₂ of the transitions between bands is already over 1 at 0.3 eV, the lowest energy that is looked at, so no onset is given. A clear window, in which it stays under 1 just above the plasmon, is looked for only where the plasmon lies under 5 eV.", "At 633 nm, by axis, ε is −4.7 + 10i along a, −3.1 + 12i along b and −9.7 + 11i along c. Depending on the polarisation, it reflects 54% along a, 51% along b and 67% along c, a contrast of 16 points.", "The absorption of a small sphere of it in water has no strong, clear peak between 0.5 and 5 eV, but rises to 76 μm² per μm³ by 5 eV. The sphere's plasmon needs ε₁ near −3.5 and a small ε₂.", "From 3.05 eV to 4.60 eV, ε₁ is negative for one polarisation and positive for another, and that is the widest of several such stretches. But to count as hyperbolic it has to be larger in size than ε₂ in both, and no such range is 0.05 eV wide. Within that stretch it comes nearest at 4.28 eV, where ε is 2.5 + 7.5i along a, −2.0 + 6.0i along b and −0.76 + 5.8i along c."]}, "run_times": {"this_property": ["r²SCAN single point with independent-particle optics (10 atoms, 360 k-points, 85 empty bands, k·p interpolation between the k-points): 23 min on 4 vCPUs (AMD EPYC)."]}}